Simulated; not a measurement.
{"formula": "CaCo2B2N", "space_group": "I4/mmm", "property": "plasma frequency and Fermi velocity", "method": {"name": "r²SCAN", "program": "The DFT code and BoltzTraP2 26.3.1", "known_error": "In our tests on 28 metals, its plasma frequencies missed the measured ones by 13% in the median and were mostly too high, most of all in the magnets Fe and FeSn, at 1.7 and 2.6 times the measured."}, "notes": ["BoltzTraP2 interpolated the bands from 385 irreducible k-points. The sums over the Fermi surface are at 300 K, without spin–orbit coupling. The plasma frequency is Drude's, unscreened. All electrons are taken to have one mean free path λ, which isn't calculated. Correlations that make electrons heavier are left out.", "These are the figures of the magnetic order that is given, and can change much with that order.", "The remaining notes are on the crystal's structure and ground state.", "r²SCAN can give a metal moments that are too large, or that the real one lacks, and can choose the wrong order.", "r²SCAN puts the magnetic metals Cr, Fe and Co too low in energy beside many of their compounds, so this crystal's energy above the hull may be too high."], "values": {"plasma_frequency_eV": 3.12, "rms_fermi_velocity_1e5_m_per_s": 3.21, "resistivity_times_mean_free_path_1e-16_ohm_m2": 16.8, "lowest_plasma_frequency_eV": 1.96, "highest_plasma_frequency_eV": 3.56, "resistivity_times_mean_free_path_along_best_axis_1e-16_ohm_m2": 12.7, "resistivity_times_mean_free_path_along_worst_axis_1e-16_ohm_m2": 47.0}, "structure": {"cell": {"a": 3.447, "c": 10.457}, "sites": [["Ca", "2a", 0, 0, 0], ["Co", "4d", 0, 0.5, 0.25], ["B", "4e", 0, 0, 0.3628], ["N", "2b", 0, 0, 0.5]], "relaxed_in": "r²SCAN", "starting_structure": "a calculated one, made by putting other elements into a structure from the Materials Project or the Crystallography Open Database and relaxing it with the learned potential PET-OMat"}, "ground_state": {"method": "r²SCAN", "program": "dft", "energy_above_hull_meV_per_atom": 74, "magnetic_order": "antiferromagnetic"}, "notes_on_the_results": {"notes": ["The plasma frequency is 3.56 eV in the ab plane and 1.96 along c, with a root mean square of 3.12. On their own k-mesh, these sums have 0.37 states per eV and atom at the Fermi level.", "The resistivity times λ is 12.7 × 10⁻¹⁶ Ω m² in the ab plane and 47.0 along c, with a harmonic mean of 16.8."]}, "run_times": {"this_property": ["r²SCAN single point with band energies, 5 runs (12 atoms, 726 k-points, spin-polarised): from 15 s (bands at 72 k-points) to 25 s (bands at 320 k-points) on 16 vCPUs (AMD EPYC), summing to 1.7 min.", "BoltzTraP2, band interpolation and Boltzmann transport, 3 runs (12 atoms, 14 bands): from 5 s (72 irreducible k-points) to 7 s (168 irreducible k-points) on 4 vCPUs (AMD EPYC), summing to 17 s.", "Together these used 28 vCPU-minutes."]}}